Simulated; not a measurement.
{"property": "adsorption energy", "adsorbate": "HNMe2", "adsorbate_name": "dimethylamine", "adsorbate_formula": "C2H7N", "surface": "bare Cu(111)", "series": ["Adsorption of ammonia and the methylamines on bare Cu(111), changing the number of methyl groups", "Adsorption of the secondary amines on bare Cu(111), changing the alkyl groups", "Adsorption of HNMe2 on the close-packed faces of bare metals, changing the metal", "Adsorption of HNMe2 on bare Cu, changing the face", "Adsorption of HNMe2 on the metals, nitrides and oxides that meet in selective deposition, changing the surface"], "definition": "The energy of the slab with one adsorbate, less those of the relaxed clean slab and the free adsorbate, so that a negative one means binding. It has no zero-point, thermal or spin–orbit term.", "method": "Plane-wave PAW DFT, with a dipole correction and Gaussian smearing of 0.2 eV, extrapolated to none. r²SCAN+rVV10 relaxed the slabs at a cutoff of 570 eV with a shifted 2×2 mesh, and their energies are single points with a shifted 4×4 mesh. rev-vdW-DF2 and vdW-DF2 each relaxed the lowest structure and its references again, with no search of its own (so a looser form may be lower in it) and with the slab scaled to its own lattice, at 510 eV (570 for vdW-DF2). The free adsorbate is in a box, at Γ with 0.01 eV of smearing, relaxed from a conformer that the learned potential OrbMol chose. The DFT code's cutoffs are the middle of a smooth edge, and its single points have its search for lower electronic states. The slab's runs have no spin.", "slab": "The slab was cut from the bulk crystal, with 4 atomic layers. The lowest 2 are held at the bulk's places. Its cell has 64 Cu, and one adsorbate on one side, which is 1.14 per nm².", "search": "The learned potential PET-MAD with D3 and another learned potential proposed poses from 240 starts and 60 further moves. DFT took a few steps in 7 trials, and went on to relax 2. The search was for the whole molecule, and didn't look for its reactions, whose products may lie much lower. Starts were put in contact, so a barrier may lie between the gas and a structure here.", "known_errors": "Against 16 measured energies of NH₃ and small organic molecules on Cu, Ag, Au and Pt, r²SCAN+rVV10 failed our check. It missed them by 0.22 eV on average (31% of their mean), always binding too strongly, and changes between like cases by 0.22 eV (42%). The other methods' errors in the energies were 11% in rev-vdW-DF2, 34% in vdW-DF2 and 55% in RPBE (4 cases). Against the RPA on its own structures, on Cu, Ru, Mo and TiN, r²SCAN+rVV10 bound molecules more strongly by 0.42 eV on average (44%, in 38 cases), and atoms and radicals by 0.45 eV (12%, in 17). rev-vdW-DF2 did so by 21% and 13%. In 70 random cases, two searches that were at least as thorough as this one differed by over 0.05 eV in five (by up to 1.2 eV, or about 50%), and in a sixth only one of them found a minimum with the molecule whole. So a lower structure is missed in a few per cent or more. In 25 cases, 1.3 to 2 times the area moved the energy by 0.02 eV on average (1%), and 0.19 at most. On ten metallic faces two more held layers moved CO's and O's energies by 0.06 eV on average (2%), and by 0.13 at most.", "adsorption_energy_eV": {"r²SCAN+rVV10": -1.06, "rev-vdW-DF2": -0.87, "vdW-DF2": -0.66}, "agreement": "The 3 functionals agree on the sign. They span 0.40 eV, or 38% of r²SCAN+rVV10's value.", "log10_of_the_desorption_rate_per_s": {"about": "Only an estimate, which takes the binding energy for the barrier. Its prefactor of 1e16 per second is assumed, and could be off by two or three powers of ten. Each 0.1 eV of error in the energy is about another, and r²SCAN+rVV10 mostly binds too strongly, so the true rate is probably higher, and may lie outside the range. A reaction may come first.", "150 °C": {"r²SCAN+rVV10": 3, "range_over_the_functionals": [3, 8]}, "300 °C": {"r²SCAN+rVV10": 7, "range_over_the_functionals": [7, 10]}}, "in_r²SCAN+rVV10": {"geometry": {"about": "A bond here is a distance within 0.4 Å of the sum of two covalent radii, or 0.3 Å with H.", "binding": "Its N is bonded to 1 Cu of the surface.", "bonds_to_the_surface": {"adsorbate N (which had bonds to 2 C and 1 H) to surface Cu": {"ang": [2.12], "bond_index_ICOBI": [0.19]}}, "height_of_its_lowest_N_over_the_outermost_Cu_ang": 2.29, "its_most_changed_bonds_free_and_adsorbed_ang": {"C–N": [[1.452, 1.472], [1.452, 1.472]]}, "angles_free_and_adsorbed_deg": {"at its bonded N": [[109.4, 109.4, 112.1], [108.0, 108.0, 110.6]]}, "largest_move_in_the_slab_but_for_H_ang": {"Cu": 0.18}, "shortest_distance_to_its_periodic_images_ang": 5.89}, "parts_of_the_energy_eV": {"straining_the_slab": 0.09, "straining_the_adsorbate": 0.02, "between_its_periodic_images_without_the_slab": 0.0, "joining_the_two_in_those_shapes": -1.17}, "rVV10's_term_within_the_whole_eV": -0.33, "bader_charges_e": {"net_on_the_adsorbate's_atoms": 0.07, "at_its_closest_bonds_before_and_after": {"adsorbate N (which had bonds to 2 C and 1 H)": [-1.03, -1.05], "surface Cu": [-0.03, 0.17]}}, "dipole_of_the_free_adsorbate_debye": 0.97, "work_function_clean_and_covered_eV": [4.93, 3.77], "d_band_centre_of_the_clean_site_from_the_fermi_level_eV": {"Cu": -2.6}, "other_relaxed_structures": [{"binding": "Its H is near enough to the surface's Cu for a long or partial bond.", "closest_bonds": ["adsorbate H (which had bonds to 1 C) to surface Cu, 2.12 Å"], "energy_from_the_same_zero_eV": -0.52}], "structure": {"about": "In Å, from the slab's nearest atom, with z along the outward normal.", "cell_ang": [[10.07, 0.0, 0.0], [-5.035, 8.721, 0.0], [0.0, 0.0, 27.0]], "adsorbate": ["C 0.29 -1.24 2.76", "N 0.10 0.07 2.11", "C -0.99 0.81 2.76", "H 1.17 -1.73 2.34", "H 0.41 -1.13 3.84", "H -0.58 -1.86 2.56", "H 0.96 0.61 2.23", "H -1.05 1.82 2.34", "H -0.84 0.88 3.84", "H -1.94 0.30 2.55"], "nearest_atoms_of_the_slab": ["Cu 0.00 0.00 0.00", "Cu -1.27 2.21 -0.21", "Cu 1.28 -2.20 -0.21", "Cu -2.54 0.00 -0.21", "Cu -1.28 -2.19 -0.21", "Cu 1.27 2.21 -0.21", "Cu 2.55 0.00 -0.21", "Cu 3.78 -2.18 -0.18", "Cu 0.00 4.37 -0.18", "Cu -3.78 2.18 -0.19", "Cu 0.00 -4.36 -0.19", "Cu -2.52 4.36 -0.18"]}}, "as_the_other_functionals_relaxed_it": {"rev-vdW-DF2": {"lattice_longer_by_percent": 1.3, "bond_from_its_N_to_Cu_ang": 2.15}, "vdW-DF2": {"lattice_longer_by_percent": 5.4, "bond_from_its_N_to_Cu_ang": 2.28}}, "orbital_levels_from_the_vacuum_eV": {"about": "An empty level within 1.2 eV of the vacuum is left out.", "r²SCAN+rVV10": {"free_adsorbate": {"highest_filled": -5.28}}}, "runs_below": "They are those on the slab with its adsorbate, and any that ran out of memory. The references' had like inputs, and are left out with their warnings. The first steps were stopped after six on purpose, which the DFT code can call a failure.", "run_times": ["relaxations with a learned potential, and not DFT, 2 runs (74 atoms): 1 to 17 s each on one shared H100.", "anneals by molecular dynamics, and relaxations with a learned potential, and not DFT (74 atoms): 34 s on one shared H100.", "search for poses with the learned potential PET-MAD-S 1.6.0 and D3 (74 atoms): 1,254 s on 16 vCPUs (AMD EPYC).", "r²SCAN+rVV10 first steps from several poses in the DFT code, 2 runs (74 atoms): 405 to 502 s each on 8 vCPUs (AMD EPYC).", "r²SCAN+rVV10 relaxation, 2 runs (74 atoms): 49 to 393 s each on 8 vCPUs (AMD EPYC).", "r²SCAN+rVV10 single point, 2 runs (74 atoms): 212 to 361 s each on 16 vCPUs (AMD EPYC).", "rev-vdW-DF2 relaxation (74 atoms): 229 s on 8 vCPUs (AMD EPYC).", "rev-vdW-DF2 single point (74 atoms): 42 s on 16 vCPUs (AMD EPYC).", "vdW-DF2 relaxation (74 atoms): 330 s on 8 vCPUs (AMD EPYC).", "vdW-DF2 single point (74 atoms): 62 s on 16 vCPUs (AMD EPYC)."]}